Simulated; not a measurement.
{"formula": "CoBiAs", "space_group": "P2_1/c", "property": "band gap", "method": {"name": "HSE06, without phonons or spin–orbit coupling, but for the values that name the coupling", "program": "dft", "known_error": "In our tests HSE06 closed several narrow gaps, of up to 0.3 eV, and an optical one of 0.75 eV. A zero can also be false where the real crystal has a lower symmetry."}, "notes": ["The remaining notes are on the crystal's structure and ground state.", "r²SCAN puts the magnetic metals Cr, Fe and Co too low in energy beside many of their compounds, so one that has been made can seem unstable, most of all where that element is among its competing phases."], "structure": {"cell": {"a": 6.342, "b": 6.241, "c": 6.354, "beta": 115.8}, "sites": [["Co", "4e", 0.2008, 0.0179, 0.2033], ["Bi", "4e", 0.3474, 0.6332, 0.1383], ["As", "4e", 0.144, 0.1462, 0.839]], "relaxed_in": "r²SCAN", "starting_structure": "a calculated one from the Alexandria database"}, "values": {"band_gap_eV": 0.0, "band_gap_with_spin_orbit_eV": 0.0}, "ground_state": {"method": "r²SCAN", "program": "dft", "energy_above_hull_meV_per_atom": 84, "band_gap_eV": 0.0, "band_gap_with_spin_orbit_eV": 0.0, "magnetic_order": "none"}, "notes_on_the_results": {"notes": ["The valence and conduction bands overlap, by at least 0.17 eV.", "When HSE06 is made self-consistent with spin–orbit coupling, any gap is still under 0.05 eV."]}, "run_times": {"this_property": ["HSE06 single point with band energies (12 atoms, 72 k-points, bands at 10 k-points): 40 s on 16 vCPUs (AMD EPYC).", "HSE06+SOC single point with band energies (12 atoms, 72 k-points, bands at 3 k-points): 5.0 min on 32 vCPUs (AMD EPYC).", "Together these used 2.8 vCPU-hours."]}}